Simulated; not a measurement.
{"material": "amorphous Ge₃₄As₂₆Se₄₀", "nominal_atomic_percent": {"As": 26.0, "Ge": 34.0, "Se": 40.0}, "how_its_cells_were_made": "A learned potential (a NEP) cooled 6 melts of about 100 atoms (starting temperature 1200 K) at 0.7 K/ps, under 0.3 GPa, and another, PET-MAD, annealed them. VASP, in r²SCAN+rVV10 without spin, then relaxed each glass's atoms and volume at 0 K. The melts were cooled under a load, which was chosen to bring six trial glasses near their measured densities. So fast a quench leaves more disorder than a real glass has, and the composition may really crystallise or unmix.", "cell": "Number 3 of 6. One cell's values scatter about the glass's.", "atoms_in_the_cell": {"As": 26, "Ge": 34, "Se": 40}, "structure": {"method": "A learned potential's quench, last relaxed in r²SCAN+rVV10 by our DFT code.", "cubic_cell_side_angstrom": 13.889, "positions_angstrom": {"As": [[6.6, 9.36, 8.79], [8.55, 4.17, 2.83], [9.01, 7.05, 5.4], [9.07, 9.32, 9.25], [11.79, 3.18, 0.03], [2.66, 11.74, 0.4], [5.83, 7.8, 1.02], [7.1, 11.09, 6.81], [5.94, 8.62, 3.33], [0.89, 1.4, 2.54], [10.87, 5.07, 2.79], [6.75, 0.97, 6.54], [3.1, 11.66, 2.82], [1.57, 4.84, 0.4], [5.48, 5.36, 1.45], [10.53, 7.31, 1.82], [7.73, 4.68, 0.54], [4.15, 7.14, 11.96], [7.0, 13.09, 8.24], [3.84, 6.52, 9.58], [5.37, 12.27, 3.56], [1.0, 7.24, 11.63], [9.38, 10.18, 6.92], [10.85, 12.12, 7.45], [10.93, 5.53, 5.26], [12.69, 11.69, 9.11]], "Ge": [[4.46, 0.12, 5.62], [0.67, 5.2, 5.99], [13.46, 9.19, 11.33], [12.87, 8.03, 0.93], [12.01, 0.02, 6.05], [10.09, 1.21, 5.02], [7.13, 13.07, 13.83], [2.46, 5.7, 2.66], [9.31, 13.28, 8.92], [1.98, 13.11, 9.04], [3.98, 5.11, 13.35], [12.66, 0.17, 2.48], [1.99, 0.18, 0.7], [11.3, 0.81, 13.09], [8.21, 7.1, 0.67], [1.42, 5.96, 9.57], [13.46, 5.97, 13.18], [10.19, 8.63, 3.89], [7.1, 10.7, 2.57], [4.95, 4.42, 10.09], [7.85, 5.97, 8.15], [0.21, 8.7, 4.16], [5.64, 11.81, 10.13], [8.97, 0.06, 12.4], [3.53, 9.26, 3.12], [10.19, 1.52, 9.71], [5.39, 0.62, 2.54], [6.56, 7.57, 11.11], [2.74, 3.02, 7.85], [13.32, 1.76, 7.58], [9.85, 3.45, 6.16], [4.71, 12.64, 13.12], [0.33, 2.69, 0.51], [2.92, 9.82, 10.45]], "Se": [[13.79, 10.05, 2.28], [9.46, 12.06, 10.97], [7.23, 5.18, 10.39], [4.93, 2.6, 8.58], [12.2, 0.86, 10.83], [8.08, 13.82, 4.85], [12.81, 12.51, 4.27], [2.35, 8.89, 5.2], [6.23, 7.47, 7.31], [7.86, 10.82, 0.31], [4.15, 1.26, 0.62], [7.68, 3.81, 7.04], [12.4, 4.2, 11.84], [12.37, 9.3, 9.21], [10.86, 1.72, 2.81], [13.38, 3.18, 5.51], [4.56, 13.82, 11.07], [12.1, 8.94, 5.45], [0.49, 11.83, 7.45], [11.13, 3.22, 8.29], [7.54, 0.87, 1.56], [0.99, 11.14, 11.38], [2.26, 0.9, 6.88], [7.4, 5.94, 4.0], [11.85, 9.38, 13.05], [3.0, 4.74, 6.21], [4.61, 3.23, 12.08], [9.27, 10.85, 3.66], [0.05, 6.72, 7.72], [12.23, 12.86, 0.45], [1.16, 3.56, 9.59], [9.85, 7.08, 8.78], [1.15, 1.28, 12.65], [4.64, 2.13, 4.15], [8.62, 7.89, 12.36], [8.4, 2.06, 11.18], [0.14, 6.2, 3.76], [2.65, 7.83, 1.39], [4.79, 10.29, 12.15], [3.74, 11.36, 8.53]]}}, "density": {"method": "The volume that VASP's r²SCAN+rVV10 gave after the learned potential's quench.", "known_error": "It was about 4% under the measured density in 32 chalcogenide glasses and films.", "g_per_cm3": 4.7}, "thermal_conductivity": {"method": "Calculated by the harmonic theory of Allen and Feldman, in r²SCAN+rVV10 without spin, by our plane-wave PAW DFT code. That relaxed the cell's atoms again at its volume, to 0.003 eV/Å, and found its force constants by perturbation theory, at 300 eV and Γ. They were interpolated to 4×4×4 wavevectors, with the long-ranged forces of the Born charges. A mode's diffusivity sums its couplings to the others by the heat flux, and we gave that sum's delta function a Gaussian's standard deviation of 0.45 meV, which is four spacings of the lower half of the modes. The modes have Bose–Einstein statistics, and the structure is frozen at every temperature. Anharmonicity, the long free paths of sound waves, any electrons' heat and a film's interfaces are left out.", "known_error": "It usually reads low, and it failed its check on changes. For about 35 chalcogenide glasses and films at room temperature, it gave a median of about 0.75 of the measured value, and 0.6 to 1.15 for eight in ten. Most bulk selenides read about 0.7, as did Ge₂Sb₂Te₅, the best-measured film, while one laboratory's films and two Te-rich glasses mostly read high. It followed the changes among bulk Ge–Ga–Se glasses, but among like tellurides it did worse than assuming none. Other temperatures are unchecked, and many such glasses soften or crystallise below 600 K.", "at_300_k_w_per_m_k": 0.201, "along_x_y_and_z_at_300_k_w_per_m_k": [0.215, 0.189, 0.199], "by_temperature_w_per_m_k": {"100 K": 0.177, "150 K": 0.191, "200 K": 0.197, "250 K": 0.199, "300 K": 0.201, "400 K": 0.203, "500 K": 0.204, "600 K": 0.204}}, "dielectric_response": {"method": "Perturbation theory in r²SCAN+rVV10 by our DFT code, on one shifted k-point, with the ions' part from the harmonic modes at Γ. One soft mode can dominate that part in a cell.", "known_error": "These weren't checked against measurements, and defect levels in a quenched cell's gap can inflate them. In 99 chalcogenide cells the electronic constant was a median 6% above that of a method in VASP, and the static one 9%. In this cell, the program warned that the k-points may be too few for this response.", "electronic_dielectric_constant": 13.6, "static_dielectric_constant": 22.3, "mean_born_charges_e": {"As": -0.03, "Ge": 2.02, "Se": -1.7}}, "run_times": ["r²SCAN+rVV10 relaxation, perturbation theory with a field and Allen–Feldman sums in our DFT code (100 atoms): 1,115 s on 16 vCPUs (AMD EPYC)."]}